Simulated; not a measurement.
{"formula": "TiSn(PO4)2", "space_group": "P2_1/m", "property": "refractive index and optical absorption", "method": {"name": "r²SCAN by independent particles, moved to HSE06's gap, without excitons, local fields, phonons or spin–orbit coupling", "program": "dft", "known_error": "In our tests on 54 crystals with direct gaps over 1.2 eV, it missed the refractive index measured below the gap by 3% on average, while Abbe numbers were about a quarter too high, and absorption near the edge was often only half the measured."}, "notes": ["The onsets share the error of HSE06's gap. In our tests on 25 oxides of early transition metals to which it gave 2 to 4 eV, HSE06 missed the measured gap, mostly an edge of absorption, by 0.4 eV on average, and was usually too wide.", "Coordinates of k are in the reciprocal axes of the conventional cell.", "The remaining notes are on the crystal's structure and ground state.", "The gap in r²SCAN is typically 20 to 30% too narrow, by our tests."], "structure": {"cell": {"a": 4.99, "b": 6.25, "c": 10.517, "beta": 100.52}, "sites": [["Ti", "2e", 0.1625, 0.25, 0.2021], ["Sn", "2e", 0.2719, 0.25, 0.6803], ["P", "2e", 0.8072, 0.25, 0.3752], ["P", "2e", 0.8806, 0.25, 0.8991], ["O", "2e", 0.1642, 0.25, 0.8662], ["O", "2e", 0.4986, 0.25, 0.3234], ["O", "2e", 0.867, 0.25, 0.5186], ["O", "2e", 0.9079, 0.25, 0.0488], ["O", "4f", 0.0543, 0.5675, 0.692], ["O", "4f", 0.28, 0.546, 0.1536]], "relaxed_in": "r²SCAN", "starting_structure": "a calculated one from the Alexandria database"}, "values": {"refractive_index_at_long_wavelengths": 1.96, "electronic_permittivity": 3.85, "refractive_index_at_589_nm": 2.06, "refractive_index_at_589_nm_by_polarisation": {"at 37° from a": 1.96, "at 48° from c": 2.1, "along b": 2.13}, "birefringence_at_long_wavelengths": 0.125, "birefringence_at_589_nm": 0.17, "abbe_number": 11, "onset_of_direct_absorption_at_1_per_μm_eV": 3.16, "onset_above_band_gap_eV": 0.08, "onset_of_direct_absorption_at_10_per_μm_eV": 3.22, "direct_absorption_at_589_nm_per_μm": 0, "efficiency_of_an_ideal_solar_cell_0.5_μm_thick_by_direct_absorption_percent": 3.0}, "ground_state": {"method": "r²SCAN", "program": "dft", "energy_above_hull_meV_per_atom": 73, "magnetic_order": "none"}, "notes_on_the_results": {"notes": ["Every transition is moved up by 0.85 eV, which makes the least direct gap 3.16 eV, as in HSE06. The band gap in HSE06 is 3.08 eV, and without phonons nothing is absorbed between the two.", "The transition across r²SCAN's least direct gap, at a point near k = (0.5, 0.42, 0), is weak: its Kane energy 2|p|²/m is 0.26 eV, as a mean over polarisations. Several states lie at each end, and the Kane energy is summed over those at one end. No transition at that point up to 3.0 eV higher has a mean Kane energy of 1 eV. But absorption is strong just above that gap, so the transition across the least direct gap doesn't describe the edge.", "The polarisations' onsets lie close together: their spread, from where one reaches 1 per μm to where all do, is 0.05 eV.", "Up to 10 eV, the mean ε₂, smoothed by 0.1 eV, has peaks of 3.3 at 3.5 eV, 3.8 at 4.7 eV, 3.4 at 6.5 eV and 4.9 at 7.3 eV.", "Sunlight (AM1.5G) offers 1.5 mA/cm² above the band gap of 3.08 eV, of which a film 500 nm thick on a mirror, with no reflection at its front, absorbs 1.2 by direct transitions. With only the radiative loss of a perfect absorber with that gap, a film's efficiency would be 3.0%."]}, "run_times": {"this_property": ["HSE06 single point with band energies (24 atoms, 30 k-points, bands at 9 k-points): 30 s on 16 vCPUs (AMD EPYC).", "r²SCAN single point with independent-particle optics (24 atoms, 60 k-points, 30-point k-mesh for the optics, 165 bands, k·p interpolation between the k-points): 74 s on 4 vCPUs (AMD EPYC).", "r²SCAN single point with independent-particle optics (24 atoms, 60 k-points, 1 k-point for the optics, 44 empty bands): 24 s on 4 vCPUs (AMD EPYC).", "Together these used 15 vCPU-minutes."]}}